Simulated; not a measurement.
{"formula": "Mg3Ag4Ga", "space_group": "R-3m", "property": "relaxed structure and formation energy", "method": {"name": "r²SCAN", "program": "dft", "known_error": "On alloys and other crystals with few anions or none in our tests, it missed measured formation enthalpies by 0.05 eV per atom and volumes by 1.5% on average. Its competing phases and elements may have used one too. Put on one zero, their energies agreed within 0.13 meV per atom in nine of ten, but about one magnetic run in fifty ended in another state."}, "notes": ["A learned potential took the relaxation's first steps, and DFT finished it. No distortion of lower symmetry was looked for, except any that an order of spins or orbitals brings, so the crystal may be unstable against one.", "The hull is built from a list of measured and predicted phases of these elements, in the same method. Most of those were relaxed by a learned potential and then loosely by DFT, which in a few left the potential's cell as it was.", "In our tests the cohesive energies of 22 transition metals missed by 0.4 eV per atom on average, and a compound carries its elements' errors in proportion.", "The states at the Fermi level are averaged over about 0.1 eV.", "A label such as Mg1 counts that element's sites, in the structure's order.", "The formation energy is relative to hcp Mg, fcc Ag and α-Ga."], "structure": {"cell": {"a": 4.618, "c": 22.724}, "sites": [["Mg", "3a", 0, 0, 0], ["Mg", "6c", 0, 0, 0.2498], ["Ag", "6c", 0, 0, 0.1259], ["Ag", "6c", 0, 0, 0.3769], ["Ga", "3b", 0, 0, 0.5]], "relaxed_in": "r²SCAN", "before_relaxation": {"source": "a calculated one, made by putting other elements into a structure from the Materials Project or the Crystallography Open Database and relaxing it with the learned potential PET-OMat", "space_group": "R-3m", "cell": {"a": 4.665, "c": 22.957}, "sites": [["Mg", "3a", 0, 0, 0], ["Mg", "6c", 0, 0, 0.2508], ["Ag", "6c", 0, 0, 0.1261], ["Ag", "6c", 0, 0, 0.3767], ["Ga", "3b", 0, 0, 0.5]]}}, "values": {"formation_energy_eV_per_atom": -0.162, "energy_above_hull_meV_per_atom": 8, "cohesive_energy_eV_per_atom": 2.59, "band_gap_eV": 0.0, "states_at_fermi_level_per_eV_per_atom": 0.24, "unenhanced_sommerfeld_coefficient_mJ_per_K2_per_mol_of_atoms": 0.56, "density_g_per_cm3": 6.82, "volume_Å3_per_atom": 17.49, "magnetic_order": "none", "dimensions_of_bonding": 3, "is_polar": false, "nearest_neighbours_Å": {"Ag–Ga": 2.8, "Mg–Ag": 2.82}, "neighbours": {"Mg1": "8 Ag (6 at 2.84 and 2 at 2.86 Å) and 6 Mg at 3.27 Å", "Mg2": "8 Ag (4 at 2.82, 3 at 2.84 and 1 at 2.89 Å), 3 Ga at 3.27 Å and 3 Mg at 3.27 Å", "Ag1": "5 Mg (1 at 2.82, 3 at 2.84 and 1 at 2.86 Å), 3 Ga at 2.82 Å and 6 Ag (3 at 3.25 and 3 at 3.26 Å)", "Ag2": "1 Ga at 2.80 Å, 7 Mg (3 at 2.82, 3 at 2.84 and 1 at 2.89 Å) and 6 Ag (3 at 3.26 and 3 at 3.32 Å)", "Ga": "8 Ag (2 at 2.80 and 6 at 2.82 Å) and 6 Mg at 3.27 Å"}, "lowest_mixture_of_other_formulas": [{"formula": "MgAgGa", "space_group": "P-62m", "share_of_atoms": 0.375, "formation_energy_eV_per_atom": -0.156, "structure_is_by_analogy": true}, {"formula": "MgAg", "space_group": "Pm-3m", "share_of_atoms": 0.375, "formation_energy_eV_per_atom": -0.211, "structure_is_from": "the Materials Project"}, {"formula": "MgAg3", "space_group": "Cmcm", "share_of_atoms": 0.25, "formation_energy_eV_per_atom": -0.13, "structure_is_by_analogy": true}], "energy_above_that_mixture_meV_per_atom": 8}, "notes_on_the_results": {"notes": ["Another structure of this formula, one from Alexandria in space group I4/mmm, lies 3 meV per atom below the crystal, which counts as a tie, and has nearly the same volume.", "No lower state came from starting with parallel spins."]}, "run_times": {"relaxation_and_ground_state": ["The learned potential PET-MAD, first guess at the structure, which DFT may not use (8 atoms): 13 s on 4 vCPUs (AMD EPYC).", "r²SCAN single point, 5 runs (8 atoms): from 6 s (64 k-points, spin-polarised) to 15 s (256 k-points, spin-polarised, light settings) on 4 vCPUs, summing to 51 s.", "r²SCAN relaxation (8 atoms, 256 k-points, 5 steps): 10 s on 4 vCPUs (Intel Xeon 6975P-C).", "r²SCAN single point with band energies (8 atoms, 392 k-points, bands at 154 k-points): 12 s on 4 vCPUs (AMD EPYC 9R45).", "Together these used 5.7 vCPU-minutes."]}}